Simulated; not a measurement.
{"formula": "AgW3O9F", "space_group": "Cc", "property": "spin–orbit splittings at the band edges", "method": {"name": "r²SCAN with spin–orbit coupling", "program": "dft", "known_error": "In our tests on 11 semiconductors with no atom heavier than tellurium, r²SCAN's split-off energies were typically 5% under the measured ones (in Carrier and Wei, arXiv:cond-mat/0403409), while its gaps are usually too narrow, and its spin splittings have had only one test against measurement (Sakano et al., arXiv:1205.3005)."}, "notes": ["The bands, and so the gap, were made self-consistent with spin–orbit coupling, with no atom moved.", "Coordinates of k are in the reciprocal axes of the conventional cell.", "The remaining notes are on the crystal's structure and ground state.", "r²SCAN puts Cu's and Ag's filled d levels too high, so such a compound's gap is typically 0.8 to 1.5 eV too narrow, and can close.", "With spin–orbit coupling a gap in r²SCAN is usually too narrow, so it needn't be nearer the real one than the gap without."], "structure": {"cell": {"a": 7.431, "b": 12.732, "c": 8.757, "beta": 114.9}, "sites": [["Ag", "4a", 0, 0.1276, 0], ["W", "4a", -0.0014, 0.3717, 0.4805], ["W", "4a", 0.2426, 0.3797, 0.9789], ["W", "4a", 0.2476, 0.1246, 0.4821], ["O", "4a", 0.0186, 0.0859, 0.4951], ["O", "4a", 0.0284, 0.3377, 0.0135], ["O", "4a", 0.141, 0.3752, 0.7563], ["O", "4a", 0.1664, 0.1273, 0.2669], ["O", "4a", 0.2036, 0.4791, 0.5042], ["O", "4a", 0.2046, 0.269, 0.5126], ["O", "4a", 0.3412, 0.2324, 1.0019], ["O", "4a", 0.3505, 0.0178, 0.0125], ["O", "4a", 0.3969, 0.1248, 0.7598], ["F", "4a", 0.4037, 0.3759, 0.2272]], "relaxed_in": "r²SCAN", "starting_structure": "a guess, made by putting other elements into another crystal's structure, and relaxing or resizing it with learned potentials"}, "values": {"r²SCAN_gap_without_the_coupling_eV": 1.84, "r²SCAN_gap_with_the_coupling_eV": 1.62, "valence_top_at": "near k = (0.04, 1, 0.17)", "conduction_bottom_at": "near k = (0.08, 0.5, −0.25)", "valence_spin_splitting_meV": 22, "valence_spin_splitting_coefficient_α_eV_Å": 0.06, "conduction_spin_splitting_meV": 280}, "ground_state": {"method": "r²SCAN", "program": "dft", "energy_above_hull_meV_per_atom": 8, "magnetic_order": "none"}, "notes_on_the_results": {"notes": ["Without the coupling, neither edge is a threefold level that lies clear of the other bands, so no split-off energy is given.", "Spins at the valence edge: the next level's spin isn't opposed to the edge's. The edge and the nearest level with an opposed spin lie 22 meV apart. The edge lies 0.152 Å⁻¹ from the zone-boundary point k = (0, 1, 0), where time reversal makes them meet, and 8.6 meV higher than the band there. Near that point they part by 2αk, with a linear coefficient α of 0.06 eV Å along [0 1 0], under 0.05 along [2 0 1], and next to nothing at right angles to both. The edge was found in a direction in which α is under 0.05 eV Å. The spins keep mostly to one axis, roughly along [1 0 0]. Their component along it makes up 100% of their squared length, with each direction of k weighted by its splitting squared. But the spin–orbit field that splits the branches keeps less to one axis than the spins do, since they follow it more fully along some axes than along others. The field's share, which is the largest α² over the sum of α² along α's three principal axes, is 89%, and counts as the overall share. Rashba's pattern makes up 48% of the spins' squared length, with the same weights.", "Spins at the conduction edge: the next level's spin isn't opposed to the edge's. The edge and the nearest level with an opposed spin lie 280 meV apart. The edge is a valley away from the k-points at which time reversal makes them meet, so it has no linear coefficient. Of such points the band comes nearest to the edge at the zone-boundary point k = (0, 1, 0), 121 meV higher, near which its branches part by 2αk, with α of 0.62 eV Å along [0 1 0], 0.10 roughly along [3 0 2], and next to nothing at right angles to both."]}, "run_times": {"this_property": ["r²SCAN+SOC single point with band energies (28 atoms, 3×3×3 k-mesh, with a search for the band edges over many further k-points): 2.0 min on 16 vCPUs (AMD EPYC)."]}}